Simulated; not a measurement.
{"formula": "BiVO4", "space_group": "I4_1/a", "property": "point defect", "of": {"defect": "interstitial O"}, "method": {"name": "r²SCAN supercell at one k-point, searched from several starting structures in PBEsol, relaxed in VASP, given its energies by single points in our DFT code, corrected for its size, and set against HSE06's band edges", "program": "VASP 6.6.1 for the supercells' structures, with our DFT code for their energies, our DFT code for the band edges and the permittivity, and pydefect 0.10.1 for the correction", "known_error": "This sort of defect wasn't checked systematically, but donors' levels deeper than 0.1 eV were 0.4 eV from measured ones on average, and anion vacancies' 0.6 eV; formation energies were 0.5 eV off for Schottky and Frenkel pairs, nearly all in halides, and a like calculation of neutral oxygen vacancies was 0.8 eV off. All those tests but the oxygen vacancies' had VASP's energies for the supercells, and not our DFT code's. The cells weren't relaxed again in our DFT code, which would usually change the energies only slightly. A capture's relaxation and emission peak are more sensitive to that."}, "notes": ["Charges from +2 to −2 were calculated, in a supercell of 60 atoms whose images lie 10.0 Å apart. There, at one mean-value k-point, away from Γ, VASP relaxed 17 defect structures with PBEsol, and then, with r²SCAN, the best at each charge that the defect held. A relaxation stops, often at its first step in the second functional, once it is predicted to gain under 4 meV more in the first or 8 meV in the second, and that gain is counted. One that runs out of steps may have up to 50 meV left. The size correction (after Kumagai and Oba) uses a static permittivity of 67 to 90 by axis.", "The remaining notes are on the crystal's structure and ground state.", "With spin–orbit coupling a gap in r²SCAN is usually too narrow, so it needn't be nearer the real one than the gap without."], "structure": {"origin_choice": 2, "cell": {"a": 5.121, "c": 11.621}, "sites": [["Bi", "4a", 0, 0.25, 0.125], ["V", "4b", 0, 0.25, 0.625], ["O", "16f", 0.1391, 0.0011, 0.7037]], "relaxed_in": "r²SCAN", "starting_structure": "a calculated one from the Materials Project"}, "values": {"host_band_gap_eV": 3.29, "stable_charges": [2, 0, -2], "further_charges_may_be_stable": true, "transition_levels": [{"charges": "+2/0", "above_valence_band_eV": 0.85, "below_conduction_band_eV": 2.44}, {"charges": "0/-2", "above_valence_band_eV": 1.57, "below_conduction_band_eV": 1.72}], "formation_energy_with_fermi_level_at_valence_band_top_eV": {"+2": 0.96, "+1": 1.86, "0": 2.67, "-1": 4.69, "-2": 5.8}, "formation_energy_with_fermi_level_in_mid_gap_eV": 2.51, "growth_for_these_energies": {"favours_the_defect": "most", "chemical_potentials_from_elements_at_0_K_eV": {"O": -1.1}, "in_equilibrium_with": ["O₂ gas at 1000 K and 1 bar"]}, "opposite_growth": {"chemical_potentials_from_elements_at_0_K_eV": {"O": -2.37}, "in_equilibrium_with": ["elemental Bi", "solid V₅O₉"], "adds_to_formation_energy_eV": 1.27}, "unpaired_electrons": {"+2": 2, "0": 0, "-2": 0}, "capture_of_a_carrier": {"charge_before": -1, "captures": "hole", "zero_phonon_line_eV": 2.03, "relaxation_energy_eV": null, "mean_phonon_energy_meV": null, "huang_rhys_factor": null, "classical_barrier_to_nonradiative_capture_eV": null, "emission_peak_if_radiative_eV": null, "emission_width_at_300_K_eV": null}}, "ground_state": {"method": "r²SCAN", "program": "our DFT code", "energy_above_hull_meV_per_atom": 0, "magnetic_order": "none"}, "notes_on_the_results": {"notes": ["Aligned by the mean electrostatic potential, HSE06's valence-band top lies 0.46 eV below r²SCAN's, and its conduction-band bottom 0.42 eV above r²SCAN's, whose gap is 2.41 eV with the supercell's settings. These values leave out spin–orbit coupling, which narrows the ground state's gap by 0.14 eV. Unless it is said below, a deep level stays put while those edges move, so its depth changes by that edge's shift.", "The formation energies and levels are from single points in our DFT code with r²SCAN, at the same k-point, on the structures that VASP relaxed: the perfect cell's and the defect's at charges of +2, +1, 0, −1 and −2, and also as the trapped hole distorts it. The elements' energies are our DFT code's too, as the chemical potentials are. The structures, the spins, the orbitals that decide which states count and the relaxation that follows a capture are VASP's. So are r²SCAN's own gap and band edges above.", "The level (+2/0) takes more than one electron at once, but there the charge +1 lies 0.04 eV higher, so near that a negative U isn't shown. The level (0/−2) takes more than one electron at once (negative U), and there the charge −1 lies 0.46 eV higher.", "At a charge of −2, it has 2 V at 2.00 to 2.04 Å, 1 Bi at 2.31 Å and 3 O at 2.36 to 2.41 Å. At a charge of 0, it has 1 O at 1.49 Å. At a charge of +2, with two unpaired electrons and 76% of the atoms' spin on two O, it has 1 O at 1.25 Å, and one V atom has moved 1.0 Å away from it.", "From its element at 0 K, whatever else that would form, it costs 1.10 eV less.", "At a charge of −1 the defect can capture a hole from the valence-band top, which frees 2.03 eV. The energy that the atoms then give to phonons is uncertain, since before they move the captured carrier may lie partly in a band, so it isn't given, and nor is what follows from it. Any error in HSE06's gap passes into these energies. This capture is at the level (0/−1), 2.03 eV above the valence-band top and 1.26 eV below the conduction-band bottom. That isn't among the levels above, since the state at a charge of −1 misses being stable by 0.46 eV where it comes nearest. In that state, with one unpaired electron and 81% of the atoms' spin on two O, it has 2 V at 1.89 to 2.13 Å and 1 O at 2.03 Å, and one O atom has moved 0.7 Å away from it.", "O₂ is taken as no richer than at 1000 K and 1 bar, and all else is at 0 K. With the Fermi level less than 0.39 eV below the conduction-band bottom its energy is below zero, so it would form until it had pushed the Fermi level back.", "Each charge's spin was chosen in PBEsol, at a k-point that splits degenerate levels, so a higher one may be the true one. Only its likeliest places were calculated, so a lower one may have been missed. Only the nearest neighbours are listed, so longer bonds may be left out. In such a compound of Bi and V, HSE06's gap may be too wide as well as too narrow, and the levels' depths err with it. The edges' error also passes into the formation energies of charged states, and of those with a shallow or localised carrier.", "The remaining notes are on the crystal's structure and ground state.", "The crystal's relaxation began in space group C2/c with 12 atoms in the primitive cell, and ended within 0.03 Å of the higher symmetry of space group I4_1/a.", "Without spin–orbit coupling, a wide gap in r²SCAN of an oxide of Bi is typically within about 10% of the measured edge of absorption."]}, "run_times": {"this_property": ["Our DFT code, r²SCAN single point, 9 runs: from 6 s (12 atoms, 75 k-points) to 36 s (61 atoms, 1 k-point, spin-polarised, charged cell) on 4 vCPUs, summing to 3.5 min.", "Our DFT code, r²SCAN single point with band energies (12 atoms, 75 k-points, bands at 125 k-points): 9 s on 16 vCPUs (AMD EPYC).", "Our DFT code, r²SCAN single point with band energies, 2 runs (12 atoms, 128 k-points): 12 s (bands at 4 k-points) and 13 s (bands at 15 k-points) on 4 vCPUs.", "Our DFT code, HSE06 single point with band energies (12 atoms, 75 k-points, bands at 7 k-points): 92 s on 16 vCPUs (AMD EPYC).", "Our DFT code, r²SCAN DFPT Γ-point phonons, permittivity and Born charges with their ground state (12 atoms, 96 k-points, further k-points of its own for the field's response): 28 s on 16 vCPUs (AMD EPYC).", "Our DFT code, r²SCAN DFPT Γ-point phonons with their ground state (12 atoms, 384 k-points): 54 s on 16 vCPUs (AMD EPYC).", "pydefect, finite-size charge corrections, 27 runs: 2 to 5 s each on 4 vCPUs, summing to 78 s.", "Its runs, timed or not, include those on the perfect crystal, and any on an element, but not those behind its hull of competing phases."]}}